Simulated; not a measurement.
{"formula": "Rb2Rh3Se4", "space_group": "Fmmm", "property": "magnetic ground state among collinear orders", "method": {"name": "r²SCAN+rVV10", "program": "dft", "known_error": "On insulators without a U in our tests, it told rightly whether a magnet has a net moment or is an antiferromagnet in 124 of 135, missed measured ordered moments by 0.4 μB on average, and gave an order to 9 of 22 that really have none. Its competing phases and elements may have used any of our builds. Put on one zero, their energies agreed within 0.13 meV per atom in nine of ten, but about one magnetic run in fifty ended in another state."}, "notes": ["The moments are spins alone, and a site's is that within a sphere whose radius is about 0.4 of its atom's shortest bond.", "A label such as Rh1 counts that element's sites, in the structure's order.", "Without a U, the gap in r²SCAN+rVV10 of a compound with moments on an open d shell can be several times too narrow."], "caution": "Some of these results are doubtful; see the notes after them.", "structure": {"cell": {"a": 6.139, "b": 10.605, "c": 13.929}, "sites": [["Rb", "8i", 0, 0, 0.3493], ["Rh", "4a", 0, 0, 0], ["Rh", "8e", 0.25, 0.25, 0], ["Se", "16m", 0, 0.1666, 0.1212]], "relaxed_in": "r²SCAN+rVV10", "starting_structure": "a calculated one from the Alexandria database"}, "values": {"magnetic_order": "antiferromagnetic", "kind_of_order_is_decided_in_this_method": true, "net_moment_μB_per_formula_unit": 0.0, "site_moments_μB": {"Rh1": [0.72, -0.72], "Rh2": [0.72, -0.72], "Se": [0.11, -0.11]}, "list_of_orders": [{"order": "the ground state's order (spins opposed in none of the Rh1–Rh2 pairs at 3.06 Å and all of the Rh2–Rh2 pairs at 6.96 Å)", "energy_meV_per_magnetic_atom": -1.6}, {"order": "parallel spins", "energy_meV_per_magnetic_atom": 0}, {"order": "spins opposed in 1/4 of the Rh1–Rh2 pairs at 3.06 Å and all of the Rh2–Rh2 pairs at 6.96 Å", "energy_meV_per_magnetic_atom": 44}, {"order": "spins opposed in all of the Rh1–Rh2 pairs at 3.06 Å and all of the Rh2–Rh2 pairs at 6.96 Å (0.5 μB on Rh)", "energy_meV_per_magnetic_atom": 88}]}, "ground_state": {"method": "r²SCAN+rVV10", "program": "dft", "energy_above_hull_meV_per_atom": 27}, "notes_on_the_results": {"notes": ["By their coarse meshes of k-points, the list's energies can be several meV off.", "Spins are parallel out to 6.13 Å, and opposed in all of the Rh2–Rh2 pairs at 6.96 Å and in all of the Rh1–Rh2 pairs at 7.61 Å. The spins form alternating (001) layers, 7.0 Å apart.", "This is the lowest state found from 13 collinear starts. The list's distances and energies, per Rh, are from rougher runs with fewer k-points, on the structure relaxed from parallel spins. With the full k-points, and relaxed only where that promised a gain, this state lies 1.6 meV per Rh below parallel spins. Relaxing this order promised next to no gain, so its structure is the one to which the parallel start relaxed. The list leaves out further states, from +45 up. In the list, the state at +88 is a metal.", "The ground state leaves out spin–orbit coupling, which is strong on Rh, and can change or remove the moments, and with them the order and any gap."]}}